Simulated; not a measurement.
{"formula": "SnMo6Se8", "space_group": "R-3", "property": "surface energy and work function", "of": {"face": "(0 1 -1 2)", "termination": "Se, with half a plane of Se at 0.09 Å and Mo at 0.88 Å beneath it as cut"}, "method": {"name": "r²SCAN on a slab", "program": "dft", "known_error": "In our r²SCAN tests, work functions were 0.2 eV too low on average and up to 0.7 (37 faces of 16 crystals), and five elements' mean surface energies within 21% of measurement; compounds' are untested."}, "notes": ["The surface stress is rough: in our test on one face of a metal, it went from 0.8 to 1.9 N/m with the mesh and the thickness.", "The cut isn't flat, but goes round some atoms.", "The slab is bare and stoichiometric. A learned potential (PET-OMat) chose its cut and starting positions, from which r²SCAN relaxed it. A reconstruction may have been missed, and no other thickness was tried.", "The values leave out spin–orbit coupling."], "caution": "Some of these results are doubtful; see the notes after them.", "values": {"surface_energy_J_per_m2": 0.4, "work_function_eV": 5.26, "tensile_surface_stress_averaged_over_directions_N_per_m": 0.2, "outer_atoms_move_out_from_slab_middle_A": {"Se": 0.1}}, "structure": {"cell": {"a": 9.626, "c": 11.942}, "sites": [["Sn", "3a", 0, 0, 0], ["Mo", "18f", 0.0144, 0.1664, 0.4074], ["Se", "6c", 0, 0, 0.2406], ["Se", "18f", 0.0031, 0.3725, 0.2512]], "relaxed_in": "r²SCAN", "starting_structure": "a calculated one from the Materials Project", "slab": {"atoms": 45, "thickness_A": 14.6, "surface_cell": {"a": 6.84, "b": 9.63, "gamma": 90.0}}}, "ground_state": {"method": "r²SCAN", "program": "dft", "energy_above_hull_meV_per_atom": 28, "magnetic_order": "none"}, "notes_on_the_results": {"notes": ["The atoms of so soft a crystal can stay where the learned potential left them, with forces under the limit, so the outer atoms' moves are unsure.", "The cut breaks 6.1 Mo–Se (2.76 Å) and 6.1 Sn–Se (2.87 to 3.22 Å) bonds per nm², for the two new faces together.", "The remaining notes are on the crystal's structure and ground state.", "The ground state's Fermi level lies about 0.3 eV below a gap of about 0.9 eV, with 2 holes between them for every 15 atoms."]}, "run_times": {"this_property": ["The learned potential PET-OMat, first guess at the structure, which DFT may not use (15 atoms): 9 s on 4 vCPUs (Intel Xeon).", "The learned potential PET-OMat, screening and relaxations of candidate slabs, 3 runs (at most 112 atoms): from 86 s (1 face) to 5.1 min (15 faces) on 16 vCPUs (AMD EPYC), summing to 8.4 min.", "r²SCAN relaxation in a fixed cell, 4 runs (cell with vacuum): from 85 s (30 atoms, 36 k-points, 7 steps) to 2.4 min (60 atoms, 18 k-points, 7 steps) on 16 vCPUs (AMD EPYC), summing to 7.3 min.", "r²SCAN single point, 8 runs: from 56 s (15 atoms, 672 k-points) to 2.1 min (60 atoms, 32 k-points, cell with vacuum) on 16 vCPUs (AMD EPYC), summing to 11 min.", "Together these used 7.1 vCPU-hours.", "These runs were for 4 cuts of its faces together."]}}